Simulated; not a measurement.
{"formula": "RbSiTe3", "space_group": "P-1", "property": "Bader charges", "method": {"name": "r²SCAN+rVV10, with Bader's analysis of the density", "program": "our DFT code", "known_error": "In our tests on over 100 crystals, our DFT code's and VASP's mean charges of an element differed by 0.01 e in the median, and by about 0.3 e at most, in perchlorates, where our DFT code's match a calculation with all the electrons."}, "notes": ["Sites are numbered by element in the order of the structure's list, and are given only where an element's atoms differ by 0.05 e or more.", "A Bader charge is not an oxidation state: in a salt it's usually smaller, and in an alloy it also counts how the atoms share the space.", "Our own script averages the atoms' charges, and gives any maximum of the density on a bond between two like atoms of a non-metal or metalloid to those atoms.", "The values leave out spin–orbit coupling.", "The remaining notes are on the crystal's structure and ground state.", "The crystal lies 13 meV per atom above another structure of this formula, one built by analogy with a form of CsSiTe₃, in space group Cc.", "The gap in r²SCAN+rVV10 is typically 20 to 30% too narrow, by our tests."], "structure": {"cell": {"a": 7.273, "b": 7.912, "c": 7.704, "alpha": 104.04, "beta": 101.67, "gamma": 114.87}, "sites": [["Rb", "2i", 0.223, 0.3283, 0.1985], ["Si", "2i", 0.1473, 0.8841, 0.4422], ["Te", "2i", 0.2149, 0.6705, 0.6164], ["Te", "2i", 0.2543, 0.2204, 0.6909], ["Te", "2i", 0.2976, 0.8853, 0.1835]], "relaxed_in": "r²SCAN+rVV10", "starting_structure": "a calculated one from the Alexandria database"}, "values": {"mean_charges_e": {"Rb": 0.8, "Si": 0.87, "Te": -0.56}, "charges_of_unlike_sites_e": {"Te1": -0.39, "Te2": -0.6, "Te3": -0.68}, "mean_basin_volumes_Å3": {"Rb": 30.2, "Si": 15.9, "Te": 45.7}}, "ground_state": {"method": "r²SCAN+rVV10", "program": "our DFT code", "energy_above_hull_meV_per_atom": 13, "magnetic_order": "none"}, "run_times": {"this_property": ["Our DFT code, r²SCAN+rVV10 single point with Bader charges (10 atoms, 120 k-points): 18 s on 16 vCPUs (Intel Xeon)."]}}